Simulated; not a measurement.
{"material": "amorphous SiO₂/largely crystalline HfO₂ with an oxide layer of 50% Dy and 50% Gd", "family": "dipole layers between amorphous silica and largely crystalline hafnia", "design": {"dopant": "Dy", "codopant": "Gd", "share": 50}, "added_cations_1e14_per_cm2": {"Dy": 3.63, "Gd": 3.63}, "method": "Learned potentials made this structure. NEP89 quenched the two films, and PET-MAD relaxed them, and then, with every mass set to 25 u, melted the middle of the stack at 5000 K, held it at 3200 K for 4.5 ps, cooled it to 1400 K in 9 ps and then to 100 K, and relaxed it. r²SCAN in VASP at 420 eV (PAW, Γ point, dipole correction) then relaxed it for up to 12 steps, towards 0.12 eV/Å. Atoms tagged 0 stayed where the potentials put them, and those tagged 2 moved as one body. A threshold shift is the vacuum step of a blank, which is the same stack with a layer of HfO₂, less this stack's. The learned potential is poor for open 4f shells, so it melted Y in place of Dy, and only the DFT relaxation tells the two apart. There Dy is trivalent, with its 4f electrons held in the core, so their levels are left out of the gap. The learned potential is poor for open 4f shells, so it melted Y in place of Gd, and only the DFT relaxation tells the two apart. There Gd is trivalent, with its 4f electrons held in the core, so their levels are left out of the gap. Our DFT code has no PAW file of Eu, Gd or Yb with 4f in the core, so VASP calculated these cells. The undoped ones are our DFT code's.", "check_against_measurements": "This method missed its check: for six elements, differences between mean shifts were 0.32 V off, where 0.25 was allowed and predicting no change gives 0.44. That supports a large change's direction, and not its size. The other quantities are unchecked. Measured with Dy alone, in other stacks: about −0.25 V from a 1 nm cap, of which an unknown share reached the interface (Van Elshocht et al., Journal of Vacuum Science and Technology B 27, 209, 2009). Measured with Gd alone, in other stacks: about −0.35 V from a cap of unknown dose, though +0.11 V without the gate's silicon overlayer (Caraveo-Frescas et al., Applied Physics Letters, 2012).", "limits": "There is no silicon channel, gate metal or fixed charge, and the layer was put at the interface by hand. The potentials have no explicit long-range electrostatics. PET-MAD's energies favour large dipoles more than r²SCAN's do, so it probably exaggerates differences between layers. The slab's free faces can set its gap. The melt's height is fixed by an assumed volume for each oxide, which the added thickness mostly repeats.", "note": "This is one small glass. Its step scatters from glass to glass by 0.6 to 1.2 V, depending on the layer, so only the mean of many is a prediction. A state's shares are of its weight inside VASP's PAW spheres, and another division would give other shares.", "caution": "Some of these results are doubtful; see the notes after them.", "zero_of_the_shifts": "The blank only adds HfO₂ to HfO₂, which should shift nothing, yet its vacuum step lies 0.26 ± 0.05 V from that of the stack with no layer, for an unknown cause. So the zero of these shifts is unsure by about that much, and those from the blank were mostly more negative than the measured ones.", "threshold_shift_of_all_cells_V": {"mean": -0.397, "standard_error": 0.07, "cells": 128, "mean_from_the_stack_with_no_layer": -0.133}, "r2SCAN": {"vacuum_step_hafnia_less_silica_eV": -1.548, "slab_gap_eV": 4.389, "highest_filled_state_shares": {"O": 0.91, "Si": 0.0, "Hf": 0.05, "Gd": 0.01, "Dy": 0.03}, "lowest_empty_state_shares": {"O": 0.15, "Si": 0.0, "Hf": 0.84, "Gd": 0.01, "Dy": 0.0}, "threshold_shift_V": -0.293, "largest_force_left_eV_per_angstrom": 0.173, "dopants": {"Dy": {"effective_coordination_number": 5.26, "oxygen_bond_angstrom": 2.279, "share_of_its_oxygens_on_Si": 0.57, "share_of_its_oxygens_on_Hf": 0.43}, "Gd": {"effective_coordination_number": 5.58, "oxygen_bond_angstrom": 2.315, "share_of_its_oxygens_on_Si": 0.25, "share_of_its_oxygens_on_Hf": 0.79}}, "Si_O_Si_bridges": 42, "oxygens_on_one_Si": 12, "O_O_bonds": 0}, "structure_from_the_learned_potentials": {"cell_angstrom": [10.5, 10.5, 30.0], "elements": "O Si O Si O O Si Si O Si O Si O O O O Si O O O O Si Si O O O Si O O O O O Si O O O O Si O O O O Si O O Si Si Si O O O Si O O Si O O O O O O Si Si O O O O O Si Si Si Si O Hf O O Hf O O O Hf Hf O O O Hf O Hf O Hf O O Hf O O O O Hf O O O O O Hf Hf O O Hf Hf O O Hf Hf O Hf O O Hf O O O O O O O O Hf O Hf O Hf O O O O O O Hf O O O Hf Hf Hf O O O O Gd Gd O Gd Dy Gd Dy O Dy O O O Dy O O O", "tags": "00111000011111000101011110011001010101110110101111110011011000000000001111222222211212111121222212111111212122222222212111122221112212121111211111111111111111111111", "positions_angstrom": [[10.264, 2.8, 5.744], [2.263, 7.018, 7.288], [4.562, 9.249, 13.462], [8.301, 0.29, 13.735], [3.244, 8.662, 10.892], [3.798, 2.827, 8.533], [10.419, 5.594, 7.784], [8.931, 3.667, 6.253], [3.517, 6.931, 6.285], [5.88, 5.835, 13.899], [5.451, 2.005, 10.139], [3.924, 2.569, 10.13], [7.554, 2.993, 12.227], [5.357, 10.196, 11.267], [2.628, 7.058, 8.869], [5.298, 7.05, 8.109], [6.586, 6.3, 8.701], [1.046, 8.29, 13.422], [7.691, 7.498, 8.766], [8.746, 6.774, 11.012], [1.378, 5.684, 7.105], [0.362, 9.694, 13.195], [5.862, 9.203, 12.481], [9.321, 2.531, 10.29], [0.615, 10.138, 11.571], [4.754, 1.205, 6.592], [3.985, 2.627, 6.929], [7.073, 9.872, 13.288], [0.987, 0.777, 16.373], [5.816, 10.239, 8.562], [1.142, 0.468, 6.374], [5.952, 7.213, 14.708], [9.658, 3.0, 8.814], [1.274, 0.46, 13.721], [2.437, 2.69, 6.38], [2.41, 4.641, 13.411], [10.167, 6.987, 8.56], [7.213, 6.485, 11.494], [3.82, 3.881, 11.097], [7.56, 0.743, 10.414], [7.506, 3.908, 5.466], [0.834, 7.872, 10.538], [6.032, 0.516, 9.996], [3.308, 9.922, 7.684], [9.051, 1.003, 12.486], [5.055, 7.336, 6.522], [0.373, 9.372, 10.138], [9.058, 7.56, 9.599], [6.457, 5.761, 10.241], [7.8, 1.354, 14.83], [9.299, 9.138, 9.88], [3.356, 5.032, 12.139], [1.452, 8.335, 6.78], [1.031, 9.946, 8.781], [2.392, 7.425, 10.409], [2.958, 1.453, 10.724], [5.306, 8.948, 6.298], [2.51, 6.109, 11.315], [6.395, 7.852, 11.803], [5.923, 6.235, 5.656], [10.247, 4.506, 8.966], [1.723, 9.815, 7.359], [6.281, 4.722, 6.228], [6.855, 5.044, 7.717], [4.933, 3.802, 6.3], [8.547, 2.899, 7.635], [9.44, 5.187, 6.562], [0.447, 2.175, 8.229], [0.943, 2.064, 6.659], [4.836, 10.209, 7.257], [1.071, 1.575, 14.932], [8.278, 1.889, 11.337], [2.795, 9.345, 16.111], [2.482, 6.952, 17.141], [0.719, 6.366, 24.47], [0.714, 8.808, 24.532], [9.469, 2.42, 24.109], [2.465, 6.415, 22.512], [4.215, 6.365, 24.469], [2.466, 1.168, 22.528], [2.465, 7.661, 24.101], [3.177, 0.782, 16.618], [5.996, 2.537, 18.475], [9.465, 9.14, 22.719], [5.043, 0.142, 16.128], [5.968, 2.42, 24.109], [2.945, 0.306, 18.58], [4.576, 8.52, 15.493], [1.729, 5.058, 16.229], [4.283, 3.821, 18.846], [5.963, 6.419, 22.511], [4.128, 10.393, 20.857], [0.718, 5.002, 22.993], [2.466, 3.886, 22.712], [7.717, 8.808, 24.534], [0.716, 3.564, 24.528], [7.845, 10.444, 20.862], [9.466, 7.664, 24.102], [0.696, 7.486, 16.434], [3.639, 2.896, 17.204], [7.405, 7.613, 20.033], [8.064, 2.528, 20.136], [4.534, 7.938, 17.49], [9.37, 6.434, 20.14], [4.216, 10.254, 23.01], [0.772, 10.497, 20.95], [9.469, 6.416, 22.515], [2.368, 1.188, 20.399], [7.717, 10.256, 23.012], [5.968, 3.89, 22.714], [7.718, 1.122, 24.486], [2.467, 2.417, 24.11], [0.716, 10.254, 23.01], [9.47, 3.886, 22.71], [7.72, 5.002, 22.991], [0.72, 1.12, 24.486], [4.214, 8.806, 24.53], [9.715, 1.34, 20.412], [4.218, 1.12, 24.485], [9.498, 0.284, 18.786], [4.185, 5.147, 20.847], [5.871, 4.471, 14.801], [0.726, 5.797, 20.705], [5.967, 9.144, 22.722], [7.72, 3.565, 24.524], [5.967, 1.172, 22.528], [5.966, 7.662, 24.101], [9.262, 5.145, 18.591], [8.007, 9.329, 19.144], [9.69, 8.084, 19.044], [4.216, 5.002, 22.993], [2.465, 9.14, 22.719], [7.718, 5.187, 20.815], [9.467, 1.166, 22.529], [8.126, 9.609, 17.086], [7.714, 6.367, 24.465], [0.844, 2.397, 19.919], [2.613, 6.474, 20.339], [2.306, 8.002, 19.002], [6.04, 10.105, 18.832], [4.216, 3.563, 24.526], [7.621, 3.882, 18.781], [4.164, 9.147, 19.098], [5.959, 6.325, 20.438], [5.933, 5.103, 18.789], [2.95, 5.46, 18.579], [2.647, 2.077, 14.981], [10.425, 2.67, 14.873], [5.972, 1.277, 20.337], [10.24, 4.179, 16.688], [4.659, 5.729, 12.823], [3.499, 4.152, 15.301], [0.943, 6.33, 14.418], [10.372, 9.396, 17.137], [3.046, 10.358, 12.059], [9.587, 5.187, 14.931], [8.087, 3.632, 14.227], [8.218, 3.13, 17.001], [9.524, 9.764, 14.162], [3.939, 2.514, 20.258], [6.959, 0.992, 16.864], [4.427, 7.675, 20.434], [3.37, 6.795, 15.341], [7.24, 5.678, 12.921]]}, "structure_after_r2SCAN": {"cell_angstrom": [10.5, 10.5, 30.0], "elements": "O Si O Si O O Si Si O Si O Si O O O O Si O O O O Si Si O O O Si O O O O O Si O O O O Si O O O O Si O O Si Si Si O O O Si O O Si O O O O O O Si Si O O O O O Si Si Si Si O Hf O O Hf O O O Hf Hf O O O Hf O Hf O Hf O O Hf O O O O Hf O O O O O Hf Hf O O Hf Hf O O Hf Hf O Hf O O Hf O O O O O O O O Hf O Hf O Hf O O O O O O Hf O O O Hf Hf Hf O O O O Gd Gd O Gd Dy Gd Dy O Dy O O O Dy O O O", "tags": "00111000011111000101011110011001010101110110101111110011011000000000001111222222211212111121222212111111212122222222212111122221112212121111211111111111111111111111", "positions_angstrom": [[10.264, 2.8, 5.744], [2.263, 7.018, 7.288], [4.69, 9.147, 13.358], [8.51, 0.094, 13.594], [3.297, 8.842, 10.711], [3.798, 2.827, 8.533], [10.419, 5.594, 7.784], [8.931, 3.667, 6.253], [3.517, 6.931, 6.285], [6.238, 5.657, 13.927], [5.512, 2.013, 10.111], [4.0, 2.611, 10.111], [7.671, 2.836, 12.36], [5.499, 10.197, 11.248], [2.628, 7.058, 8.869], [5.298, 7.05, 8.109], [6.586, 6.3, 8.701], [1.181, 7.999, 13.391], [7.691, 7.498, 8.766], [8.822, 6.738, 10.96], [1.378, 5.684, 7.105], [0.588, 9.434, 13.157], [5.993, 9.122, 12.387], [9.35, 2.578, 10.307], [0.804, 10.029, 11.597], [4.754, 1.205, 6.592], [3.985, 2.627, 6.929], [7.25, 9.696, 13.189], [1.464, 0.898, 16.379], [5.816, 10.239, 8.562], [1.142, 0.468, 6.374], [6.17, 7.098, 14.61], [9.658, 3.0, 8.814], [1.574, 0.1, 13.782], [2.437, 2.69, 6.38], [2.544, 4.538, 13.282], [10.167, 6.987, 8.56], [7.314, 6.41, 11.444], [3.957, 3.993, 10.946], [7.644, 0.765, 10.315], [7.506, 3.908, 5.466], [0.955, 7.796, 10.563], [6.108, 0.532, 9.96], [3.308, 9.922, 7.684], [9.19, 0.841, 12.34], [5.055, 7.336, 6.522], [0.482, 9.3, 10.156], [9.07, 7.568, 9.579], [6.517, 5.688, 10.215], [8.068, 1.115, 14.754], [9.388, 9.107, 9.955], [3.567, 5.016, 12.114], [1.452, 8.335, 6.78], [1.031, 9.946, 8.781], [2.546, 7.488, 10.403], [3.032, 1.565, 10.813], [5.306, 8.948, 6.298], [2.989, 6.329, 11.423], [6.413, 7.736, 11.714], [5.923, 6.235, 5.656], [10.247, 4.506, 8.966], [1.723, 9.815, 7.359], [6.281, 4.722, 6.228], [6.855, 5.044, 7.717], [4.933, 3.802, 6.3], [8.547, 2.899, 7.635], [9.44, 5.187, 6.562], [0.447, 2.175, 8.229], [0.943, 2.064, 6.659], [4.836, 10.209, 7.257], [1.501, 1.385, 14.801], [8.362, 1.834, 11.335], [2.994, 9.301, 15.933], [2.959, 6.522, 17.098], [1.418, 5.937, 24.328], [1.413, 8.378, 24.39], [10.168, 1.99, 23.967], [3.164, 5.986, 22.369], [4.914, 5.936, 24.326], [3.165, 0.738, 22.385], [3.164, 7.232, 23.958], [3.639, 0.631, 16.532], [6.593, 2.145, 18.338], [10.164, 8.711, 22.576], [5.418, -0.17, 16.045], [6.667, 1.99, 23.967], [3.513, -0.058, 18.446], [4.723, 8.348, 15.305], [2.28, 4.709, 16.169], [4.929, 3.446, 18.69], [6.662, 5.99, 22.369], [4.757, 9.972, 20.715], [1.417, 4.573, 22.851], [3.165, 3.456, 22.57], [8.416, 8.379, 24.392], [1.416, 3.135, 24.386], [8.534, 10.001, 20.715], [10.165, 7.234, 23.96], [1.188, 7.126, 16.479], [4.233, 2.615, 17.003], [8.076, 7.169, 19.858], [8.747, 2.067, 19.901], [4.825, 7.678, 17.242], [10.039, 5.997, 20.01], [4.915, 9.825, 22.868], [1.465, 10.085, 20.84], [10.168, 5.986, 22.373], [3.019, 0.801, 20.284], [8.416, 9.826, 22.87], [6.667, 3.461, 22.572], [8.417, 0.693, 24.344], [3.166, 1.988, 23.968], [1.415, 9.825, 22.868], [10.169, 3.456, 22.568], [8.419, 4.573, 22.849], [1.419, 0.691, 24.344], [4.913, 8.377, 24.388], [10.384, 0.901, 20.298], [4.917, 0.691, 24.343], [10.267, -0.201, 18.716], [4.882, 4.732, 20.723], [6.381, 4.352, 14.892], [1.405, 5.362, 20.583], [6.666, 8.715, 22.58], [8.419, 3.135, 24.382], [6.666, 0.742, 22.385], [6.665, 7.233, 23.958], [9.9, 4.697, 18.491], [8.714, 8.893, 18.993], [10.346, 7.646, 18.956], [4.915, 4.572, 22.851], [3.164, 8.711, 22.577], [8.381, 4.746, 20.687], [10.166, 0.737, 22.387], [8.769, 9.348, 16.997], [8.414, 5.938, 24.322], [1.486, 1.986, 19.835], [3.29, 6.056, 20.229], [2.889, 7.581, 18.958], [6.643, 9.636, 18.689], [4.915, 3.134, 24.384], [8.236, 3.482, 18.639], [4.74, 8.77, 18.953], [6.645, 5.91, 20.313], [6.576, 4.714, 18.656], [3.592, 5.051, 18.482], [3.099, 1.824, 14.696], [10.802, 2.399, 14.611], [6.624, 0.838, 20.188], [10.836, 3.693, 16.616], [4.9, 5.282, 13.039], [3.958, 3.908, 15.009], [1.267, 6.1, 14.436], [11.11, 9.192, 16.974], [3.206, 10.413, 12.041], [10.006, 4.877, 15.014], [8.461, 3.379, 14.353], [8.731, 2.778, 16.838], [9.716, 9.573, 14.021], [4.561, 2.122, 20.074], [7.408, 0.563, 16.767], [5.124, 7.245, 20.185], [3.566, 6.653, 15.171], [7.473, 5.606, 12.843]]}, "notes_on_the_results": {"known_limit": "Where our DFT code holds a lanthanide's 4f shell in the core, it uses pslibrary's PAW files with an added f projector. That projector was set by agreement with VASP, so a repeat in VASP isn't wholly independent. "}, "run_times": ["melt and quench of 2 cells with the learned potential PET-MAD, 64 runs (164 atoms): 2,118 to 5,476 s each on 4 vCPUs (AMD EPYC, Intel Xeon).", "r²SCAN relaxation in VASP, 128 runs (164 atoms): 1,031 to 5,583 s each on 16 vCPUs (AMD EPYC, Intel Xeon).", "HSE06 single point in VASP, 4 runs (164 atoms): 1,487 to 2,239 s each on 16 vCPUs (AMD EPYC)."]}